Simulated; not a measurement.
{"formula": "Mn2GeSe4", "space_group": "I-42m", "property": "phonon spectrum", "method": {"name": "harmonic phonons by finite displacements in r²SCAN+rVV10", "program": "The DFT code for the forces and phonopy 4.13 for the interpolation, with our own scripts for the force constants and sums", "known_error": "In our tests of r²SCAN on magnetic insulators, mostly with a U, the highest optical frequency at Γ, without any longitudinal shift, was typically 1% from the measured one and at worst 35% (17 crystals), and the entropy, which lacks the spins' part, up to 22% too low (4)."}, "notes": ["The force constants are from frozen waves at 4 distinct wavevectors, on a superlattice that is at least 11 Å across.", "The LO–TO splitting is from Born charges and ε∞ found by perturbation theory with PBEsol+U, on the crystal as relaxed in PBEsol+U, with a U of 3.9 eV on Mn, so the longitudinal modes and the highest frequency are less sure than the rest.", "The optical frequencies at Γ are without the shift of the longitudinal modes.", "The sums over the modes are given whether or not the crystal survives to each temperature, and leave out anharmonicity, thermal expansion and the spins' part.", "An instability between the calculated wavevectors could be missed, as could a weak one to a uniform strain.", "The Debye temperature is that of a Debye spectrum with the same mean frequency, and can lie far from the usual one, which rests on the sound waves.", "The dispersion's lines are in the reciprocal axes of the conventional cell, and run from Γ up to the wave that doubles the primitive cell. A point with * is interpolated, which is least sure for the lowest branches, and can make a real mode imaginary. At ζ = 0 the longitudinal modes have their shift for that direction.", "Wavevectors q are in the reciprocal axes of the conventional cell.", "The remaining notes are on the crystal's structure and ground state.", "Without a U, the gap in r²SCAN+rVV10 of a compound with moments on an open d shell can be several times too narrow.", "r²SCAN+rVV10 can choose the wrong magnetic order, or give one to a crystal that really has none."], "structure": {"cell": {"a": 5.802, "c": 10.651}, "sites": [["Mn", "4d", 0, 0.5, 0.25], ["Ge", "2a", 0, 0, 0], ["Se", "8i", 0.2479, 0.2479, 0.1143]], "relaxed_in": "r²SCAN+rVV10", "starting_structure": "a calculated one from the Alexandria database"}, "values": {"has_imaginary_modes": false, "highest_frequency_cm-1": 289, "optical_frequencies_at_gamma_cm-1": [60, 60, 90, 99, 99, 115, 124, 169, 200, 212, 212, 219, 228, 228, 241, 250, 273, 273], "highest_longitudinal_frequency_at_gamma_cm-1": 289, "frequencies_at_zone_boundary_cm-1": {"q = (1/2, 0, 1/2)": [36, 49, 50, 59, 71, 80, 89, 93, 113, 138, 143, 191, 213, 216, 226, 234, 236, 240, 254, 278, 285], "q = (1/2, 1/2, 0)": [39, 52, 52, 56, 68, 69, 79, 93, 117, 137, 170, 181, 211, 226, 228, 229, 232, 237, 255, 281, 283], "q = (0, 0, 1)": [52, 52, 60, 60, 67, 78, 78, 89, 104, 112, 181, 186, 214, 214, 231, 233, 233, 243, 269, 280, 280]}, "dispersion_cm-1": {"(ζ, 0, 0)": {"ζ = 0": [0, 0, 0, 60, 62, 90, 99, 99, 115, 124, 169, 200, 212, 213, 219, 229, 241, 243, 250, 273, 289], "ζ = 1/4*": [25, 30, 39, 55, 67, 84, 92, 99, 115, 124, 163, 196, 215, 216, 216, 230, 239, 244, 251, 275, 288], "ζ = 1/2*": [43, 49, 52, 53, 75, 80, 83, 94, 112, 135, 149, 189, 213, 223, 223, 231, 237, 240, 254, 278, 285], "ζ = 3/4*": [51, 53, 58, 59, 68, 76, 81, 88, 106, 127, 166, 183, 213, 224, 229, 232, 234, 237, 263, 279, 282], "ζ = 1": [52, 52, 60, 60, 67, 78, 78, 89, 104, 112, 181, 186, 214, 214, 231, 233, 233, 243, 269, 280, 280]}, "(ζ, ζ, 0)": {"ζ = 0": [0, 0, 0, 60, 62, 90, 99, 99, 115, 124, 169, 200, 212, 213, 219, 229, 241, 243, 250, 273, 289], "ζ = 1/8*": [18, 24, 30, 60, 62, 86, 96, 98, 116, 124, 167, 198, 214, 214, 218, 229, 240, 243, 250, 275, 288], "ζ = 1/4*": [32, 44, 50, 58, 65, 78, 89, 93, 116, 126, 165, 192, 213, 218, 222, 230, 238, 242, 252, 278, 284], "ζ = 3/8*": [38, 53, 54, 55, 71, 73, 75, 94, 116, 133, 168, 185, 212, 222, 227, 230, 234, 239, 254, 281, 282], "ζ = 1/2": [39, 52, 52, 56, 68, 69, 79, 93, 117, 137, 170, 181, 211, 226, 228, 229, 232, 237, 255, 281, 283]}, "(0, 0, ζ)": {"ζ = 0": [0, 0, 0, 60, 60, 90, 99, 99, 119, 124, 169, 200, 212, 212, 229, 229, 229, 241, 271, 273, 273], "ζ = 1/4*": [17, 17, 29, 60, 60, 87, 96, 96, 116, 125, 171, 196, 213, 213, 229, 229, 232, 240, 271, 274, 274], "ζ = 1/2*": [33, 33, 55, 61, 61, 79, 89, 89, 111, 123, 177, 188, 213, 213, 231, 231, 237, 238, 270, 276, 276], "ζ = 3/4*": [46, 46, 60, 60, 71, 77, 82, 82, 106, 117, 183, 184, 214, 214, 232, 232, 233, 242, 269, 279, 279], "ζ = 1": [52, 52, 60, 60, 67, 78, 78, 89, 104, 112, 181, 186, 214, 214, 231, 233, 233, 243, 269, 280, 280]}}, "density_of_states": {"bin_width_cm-1": 20, "percent_of_modes": [0, 4, 13, 12, 9, 5, 3, 4, 2, 5, 7, 20, 6, 5, 5]}, "mean_frequency_cm-1": 157, "mean_frequency_by_element_cm-1": {"Mn": 166, "Ge": 198, "Se": 142}, "debye_temperature_of_the_mean_frequency_K": 301, "widest_gap_cm-1": 11, "branch_groups": [{"branches": 12, "range_cm-1": [0, 200], "kinetic_energy_percent": {"Se": 69, "Mn": 21}}, {"branches": 6, "range_cm-1": [211, 244], "kinetic_energy_percent": {"Mn": 56, "Se": 43}}, {"branches": 3, "range_cm-1": [250, 289], "kinetic_energy_percent": {"Ge": 60, "Se": 38}}], "zero_point_energy_meV_per_atom": 29.2, "vibrational_free_energy_meV_per_atom": {"50 K": 28, "100 K": 23, "200 K": 0, "298 K": -34, "600 K": -180, "1000 K": -433}, "vibrational_entropy_J_per_K_mol_atoms": {"50 K": 6.0, "100 K": 14.7, "200 K": 28.2, "298 K": 37.3, "600 K": 54.2, "1000 K": 66.8}, "isochoric_heat_capacity_J_per_K_mol_atoms": {"50 K": 9.0, "100 K": 16.4, "200 K": 22.0, "298 K": 23.5, "600 K": 24.6, "1000 K": 24.8}, "isochoric_specific_heat_at_298_K_J_per_g_K": 0.33, "mean_on_site_force_constant_N_per_m": {"Mn": 108, "Ge": 208, "Se": 122}, "rms_displacement_along_one_axis_at_298_K_Å": {"Mn": 0.132, "Ge": 0.116, "Se": 0.127}, "rms_displacement_along_one_axis_at_0_K_Å": {"Mn": 0.052, "Ge": 0.044, "Se": 0.048}, "rms_displacement_by_axis_at_298_K_Å": {"Mn": {"c": 0.131, "perpendicular to c": 0.132}, "Ge": {"c": 0.107, "perpendicular to c": 0.121}, "Se": {"c": 0.133, "perpendicular to c": 0.124}}}, "ground_state": {"method": "r²SCAN+rVV10", "program": "dft", "energy_above_hull_meV_per_atom": 23, "magnetic_order": "antiferromagnetic"}, "notes_on_the_results": {"notes": ["The zone's boundary is listed only where a wave doubles the cell. The softest mode there has 61% of its kinetic energy on Se, 23% on Mn and 17% on Ge.", "The forces are those of its calculated antiferromagnetic order at 0 K.", "The remaining notes are on the crystal's structure and ground state.", "Another structure of this formula, a measured one (COD 1536321) in space group Pnma, lies 21 meV per atom below the crystal."]}, "run_times": {"this_property": ["r²SCAN+rVV10 single point (7 atoms, 128 k-points, spin-polarised): 21 s on 4 vCPUs (AMD EPYC).", "r²SCAN+rVV10 single point, 29 runs (spin-polarised): from 13 s (7 atoms, 128 k-points) to 42 s (14 atoms, 64 k-points) on 16 vCPUs, summing to 13 min.", "PBEsol+U single point, 2 runs (7 atoms, spin-polarised): 9 s (75 k-points) and 15 s (200 k-points) on 4 vCPUs (AMD EPYC).", "PBEsol+U relaxation (7 atoms, 75 k-points, spin-polarised, 6 steps): 17 s on 4 vCPUs (AMD EPYC).", "PBEsol+U single point with band energies, 2 runs (7 atoms, 200 k-points, spin-polarised): 20 s (bands at 38 k-points) and 24 s (bands at 51 k-points) on 4 vCPUs (AMD EPYC).", "PBEsol+U DFPT permittivity and Born charges with their ground state (7 atoms, 75 k-points, further k-points of its own for the field's response, spin-polarised): 44 s on 16 vCPUs (AMD EPYC).", "phonopy, phonon spectrum and thermal properties from given force constants (7 atoms): 1 s on 4 vCPUs (AMD EPYC).", "phonopy, phonon density of states from given force constants (7 atoms): 1 s on 4 vCPUs (AMD EPYC).", "phonopy, phonon dispersion from given force constants (7 atoms): 1 s on 4 vCPUs (AMD EPYC).", "Together these used 3.7 vCPU-hours."]}}